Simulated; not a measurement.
{"formula": "MnNi2Ir6", "space_group": "P-1", "property": "electric field gradients and quadrupole couplings", "method": {"name": "r²SCAN", "program": "our DFT code", "known_error": "These runs use our DFT code's usual PAW data, as the ground state did."}, "notes": ["The gradients are for atoms at rest. Vzz is the tensor's principal value of largest size. A coupling is the size of eQVzz/h, for the isotope's tabulated quadrupole moment Q (Stone, IAEA, INDC(NDS)-0833, 2021). A site's number counts its element's sites in the structure's order.", "Spin–orbit coupling is left out, which can move the gradients at and beside Ir. In our tests it moved some heavy elements' by next to nothing, and Bi's in Bi₂Se₃ by over half.", "The gradients are those of the magnetic state, whose order, uneven filling of the orbitals or slight distortion can give a site a gradient or an asymmetry that the structure's symmetry forbids. Where it makes a site's atoms differ, the largest is given. An NQR line leaves out the hyperfine field of that order, which would split it.", "The remaining notes are on the crystal's structure and ground state.", "r²SCAN can give a metal moments that are too large, or that the real one lacks, and can choose the wrong order."], "caution": "Some of these results are doubtful; see the notes after them.", "structure": {"cell": {"a": 5.383, "b": 7.02, "c": 7.033, "alpha": 68.62, "beta": 78.87, "gamma": 78.7}, "sites": [["Mn", "2i", 0.0811, 0.1656, 0.0103], ["Ni", "2i", 0.0262, 0.719, 0.6705], ["Ni", "2i", 0.4745, 0.2785, 0.3274], ["Ir", "2i", 0.1382, 0.612, 0.3331], ["Ir", "2i", 0.1948, 0.0598, 0.6588], ["Ir", "2i", 0.2469, 0.5008, 0.0007], ["Ir", "2i", 0.3034, 0.94, 0.3404], ["Ir", "2i", 0.3604, 0.3894, 0.6669], ["Ir", "2i", 0.4154, 0.8374, 0.996]], "relaxed_in": "r²SCAN", "starting_structure": "a calculated one from the Alexandria database"}, "values": {"sites": {"Mn": {"Vzz_1e21_V_per_m2": 1.14, "asymmetry": 0.81, "isotope": "55Mn", "quadrupole_coupling_size_MHz": 9.12, "highest_NQR_line_MHz": 2.49}, "Ni1": {"Vzz_1e21_V_per_m2": -1.53, "asymmetry": 0.98, "isotope": "61Ni", "quadrupole_coupling_size_MHz": 6.01, "highest_NQR_line_MHz": 3.45}, "Ni2": {"Vzz_1e21_V_per_m2": 2.35, "asymmetry": 0.84, "isotope": "61Ni", "quadrupole_coupling_size_MHz": 9.19, "highest_NQR_line_MHz": 5.1}, "Ir1": {"Vzz_1e21_V_per_m2": 6.68, "asymmetry": 0.43, "Vzz_axis": "at 42° to its shortest bond (to Ir)", "isotope": "191Ir", "quadrupole_coupling_size_MHz": 132, "highest_NQR_line_MHz": 67.9}, "Ir2": {"Vzz_1e21_V_per_m2": 5.52, "asymmetry": 0.27, "Vzz_axis": "at 50° to its shortest bond (to Ir)", "isotope": "191Ir", "quadrupole_coupling_size_MHz": 109, "highest_NQR_line_MHz": 55.2}, "Ir3": {"Vzz_1e21_V_per_m2": -7.53, "asymmetry": 0.88, "Vzz_axis": "along a (towards a neighbouring Ir)", "isotope": "191Ir", "quadrupole_coupling_size_MHz": 149, "highest_NQR_line_MHz": 83.3}, "Ir4": {"Vzz_1e21_V_per_m2": 7.75, "asymmetry": 0.55, "Vzz_axis": "at 61° to its shortest bond (to Ir)", "isotope": "191Ir", "quadrupole_coupling_size_MHz": 153, "highest_NQR_line_MHz": 80.1}, "Ir5": {"Vzz_1e21_V_per_m2": 4.86, "asymmetry": 0.77, "Vzz_axis": "at 27° to its shortest bond (to Ni)", "isotope": "191Ir", "quadrupole_coupling_size_MHz": 95.8, "highest_NQR_line_MHz": 52.4}, "Ir6": {"Vzz_1e21_V_per_m2": 4.27, "asymmetry": 0.87, "Vzz_axis": "at 41° to its shortest bond (to Ni)", "isotope": "191Ir", "quadrupole_coupling_size_MHz": 84.2, "highest_NQR_line_MHz": 47.1}}}, "ground_state": {"method": "r²SCAN", "program": "our DFT code", "energy_above_hull_meV_per_atom": 43, "magnetic_order": "antiferromagnetic"}, "notes_on_the_results": {"notes": ["By Löwdin's projections in our DFT code, Ir1's d orbitals hold 7.90 electrons, and dxy + dx²−y² − (dxz + dyz)/2 − dz² is +0.02, with z along the axis of Vzz; Ir3's d orbitals hold 7.95 electrons, and dxy + dx²−y² − (dxz + dyz)/2 − dz² is −0.05, with z along the axis of Vzz; Ir4's d orbitals hold 7.90 electrons, and dxy + dx²−y² − (dxz + dyz)/2 − dz² is +0.04, with z along the axis of Vzz. These counts move charge from anions to cations, so they compare only between sites with like neighbours, and to about 0.03 electron. A positive imbalance makes Vzz more positive, but uneven p orbitals, which aren't counted, often outweigh it.", "The gradient at Ir1, Ir2, Ir3, Ir4, Ir5 and Ir6 is less sure than the known error says.", "The gradient at Ni1 and Ni2 is less sure than the known error says. In our repeats of gradients over 0.3 × 10²¹ V/m² that passed our other checks, our DFT code's and VASP's sizes differed by over a quarter at 17 of 48 sites of Ni, against 4% of the sites of most other elements.", "At Mn, Ni1 and Ni2, a coarser mesh of k-points may change the gradient by up to a quarter, or by 0.04 × 10²¹ V/m² where it is small.", "Where the asymmetry is near 1, Vzz's sign and axis say little."]}, "run_times": {"this_property": ["Our DFT code, r²SCAN single point with electric field gradients (18 atoms, 768 k-points, spin-polarised): 6.3 min on 60 vCPUs (Intel Xeon).", "Our DFT code, r²SCAN single point with electric field gradients on a coarser k-mesh as a check (18 atoms, 392 k-points, spin-polarised): 14 min on 16 vCPUs (Intel Xeon).", "Our DFT code, r²SCAN single point (18 atoms, 392 k-points, spin-polarised): 15 min on 16 vCPUs (Intel Xeon).", "Together these used 14 vCPU-hours."]}}